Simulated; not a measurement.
{"formula": "CsICl2", "space_group": "R-3m", "property": "band gap", "method": {"name": "HSE06, without phonons or spin–orbit coupling, but for the values that name the coupling", "program": "dft", "known_error": "In our tests on 150 semiconductors to which it gave 1 to 4 eV, HSE06 missed the measured gap by 0.3 eV on average, and was up to about 1 eV too narrow in ionic ones."}, "notes": ["The change that spin–orbit coupling makes to the gap is from HSE06 made self-consistent with it.", "In our tests on 16 gaps under 4 eV, HSE06 with the coupling was 0.2 eV narrower than measured on average, and it can be 1 eV narrower in an ionic crystal.", "Coordinates of k are in the reciprocal axes of the conventional cell.", "The remaining notes are on the crystal's structure and ground state.", "A crystal with this formula and space group has been made, but this one began from another, predicted structure, and needn't have the same arrangement of atoms."], "values": {"band_gap_eV": 3.6, "gap_type": "indirect", "valence_top_at": "Γ", "conduction_bottom_at": "zone-boundary point k = (0, 0, 1.5)", "least_direct_gap_eV": 3.86, "least_direct_gap_at": "zone-boundary point k = (0, 0, 1.5)", "band_gap_with_spin_orbit_eV": 3.37, "least_direct_gap_with_spin_orbit_eV": 3.61}, "structure": {"cell": {"a": 5.716, "c": 21.697}, "sites": [["Cs", "3a", 0, 0, 0], ["I", "3b", 0, 0, 0.5], ["Cl", "6c", 0, 0, 0.3818]], "relaxed_in": "r²SCAN+rVV10", "starting_structure": "a calculated one from the Alexandria database"}, "ground_state": {"method": "r²SCAN+rVV10", "program": "dft", "energy_above_hull_meV_per_atom": 104, "band_gap_eV": 2.75, "band_gap_with_spin_orbit_eV": 2.54, "magnetic_order": "none"}, "notes_on_the_results": {"notes": ["The remaining notes are on the crystal's structure and ground state.", "The crystal lies 104 meV per atom above another structure of this formula, a measured one (COD 2106471) in space group R-3m too but with its atoms arranged differently."]}, "run_times": {"this_property": ["HSE06 single point (4 atoms, 4×4×4 k-mesh): 7 s on 16 vCPUs (Intel Xeon).", "HSE06 single point with band energies (4 atoms, 25 k-points, bands at 1 k-point): 6 s on 16 vCPUs (Intel Xeon).", "HSE06+SOC single point with band energies (4 atoms, 25 k-points, bands at 1 k-point): 17 s on 16 vCPUs (Intel Xeon).", "Together these used 8.0 vCPU-minutes."]}}